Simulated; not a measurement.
{"formula": "GaSe", "space_group": "P6_3/mmc", "property": "band gap under pressure", "method": {"name": "r²SCAN+rVV10, from cells of slightly less and more volume with the shape and atoms relaxed, at 0 K", "program": "dft", "known_error": "In our tests of r²SCAN on nine mostly stiff crystals without moments, the gap's dE/d ln V was on average 1.0 eV from the measured one and its dE/dP 7 meV per GPa, though a soft crystal's error per GPa can be many times that."}, "notes": ["Its molecules, chains or layers are only weakly bound to one another, so the modulus, and any slope per GPa, is rough.", "The remaining notes are on the crystal's structure and ground state.", "The gap in r²SCAN+rVV10 is typically 20 to 30% too narrow, by our tests."], "caution": "Some of these results are doubtful; see the notes after them.", "values": {"gap_slope_with_pressure_meV_per_GPa": null, "gap_slope_with_log_volume_eV": null, "least_direct_gap_slope_with_log_volume_eV": 0.99, "hydrostatic_bulk_modulus_GPa": 26.8}, "measured": ["Measured on GaSe (P-6m2): bulk modulus 28.6 GPa (the Reuss average, which is a lower bound, from measured elastic constants).", "Measured on GaSe (P-6m2): bulk modulus 34 GPa (give or take 2, by compression)."], "structure": {"cell": {"a": 3.754, "c": 16.118}, "sites": [["Ga", "4f", "1/3", "2/3", 0.1746], ["Se", "4f", "1/3", "2/3", 0.6027]], "relaxed_in": "r²SCAN+rVV10", "starting_structure": "a measured one from the Crystallography Open Database"}, "ground_state": {"method": "r²SCAN+rVV10", "program": "dft", "energy_above_hull_meV_per_atom": 0, "band_gap_eV": 1.47, "magnetic_order": "none"}, "notes_on_the_results": {"notes": ["With 2% less and more volume (steps of 0.02 in ln V), and the shape and atoms relaxed, the pressure changes by +0.60 and −0.47 GPa, which is a bulk modulus of 26.8 GPa. Each 1% of volume changes a by 0.15% and c by 0.70%.", "The r²SCAN+rVV10 gap changes by −77 meV when squeezed and by +19 meV when stretched. Those make no single slope, as the bottom of the conduction bands moves to another k-point when squeezed. The squeezed side alone gives a dE/d ln V of 3.87 eV and the stretched side 0.96, and neither counts as a result.", "The least direct gap changes by −20 meV when squeezed and by +19 meV when stretched, so its dE/d ln V is 0.99 eV and its dE/dP is −37.0 meV per GPa.", "A slope of under 1 eV in the volume is within the method's error, so even its sign is unsure."]}, "run_times": {"this_property": ["r²SCAN+rVV10 relaxation in a fixed cell, 5 runs (8 atoms, 300 k-points): from 5 s (1 step) to 13 s (4 steps) on 16 vCPUs (AMD EPYC), summing to 41 s.", "r²SCAN+rVV10 single point with band energies, 3 runs (8 atoms, 72 k-points, bands at 24 k-points): 5 s each on 4 vCPUs (AMD EPYC), summing to 15 s.", "Together these used 12 vCPU-minutes."]}}